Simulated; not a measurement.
{"formula": "Li2TaNbO6", "space_group": "R3", "property": "Seebeck coefficient against doping and temperature", "of": {"carriers": "holes"}, "method": {"name": "Boltzmann equation at a constant relaxation time, on HSE06's bands with spin–orbit coupling, as our own script fitted them to its levels and r²SCAN's", "program": "The DFT code and BoltzTraP2 26.3.1"}, "notes": ["BoltzTraP2 interpolated the bands from 472 k-points that symmetry leaves distinct, and misses further points near the edges by about 3 meV.", "Each mass is that of one parabolic band with as many holes and the same conductivity or Seebeck coefficient.", "The values without an axis are for grains of all orientations side by side.", "While one sign of carrier conducts, the coefficient depends on how the relaxation time changes with energy, and not on its length. The second set of values has scattering in proportion to the density of states, which in doped crystals missed measurements by more, nearly always falling short, and sometimes had the wrong sign.", "Doping only moves the Fermi level in the static crystal's bands, which is crude at 10²¹ per cm³. Phonon drag and polarons are left out, and whether the crystal can be so doped or so heated isn't calculated.", "The remaining notes are on the crystal's structure and ground state.", "In a wide-gap oxide of Ti, V, Nb, Ta, Mo or W, the gap in r²SCAN is typically 0 to 15% below the measured edge of absorption, by our tests."], "caution": "Some of these results are doubtful; see the notes after them.", "values": {"net_doping_per_cm3": [1e+18, 1e+19, 1e+20, 1e+21], "seebeck_coefficient_microvolt_per_K": {"300 K": [674, 477, 292, 156], "600 K": [826, 628, 431, 245], "900 K": [887, 689, 491, 296]}, "seebeck_coefficient_with_scattering_by_density_of_states_microvolt_per_K": {"300 K": [541, 345, 161, 29], "600 K": [694, 496, 300, 124], "900 K": [780, 582, 385, 198]}, "seebeck_coefficient_by_axis_microvolt_per_K": {"a": {"300 K": [666, 469, 282, 143], "600 K": [816, 618, 421, 236], "900 K": [879, 681, 483, 289]}, "c": {"300 K": [699, 502, 319, 188], "600 K": [848, 650, 453, 264], "900 K": [902, 704, 506, 310]}}, "conductivity_over_relaxation_time_1e18_per_ohm_m_s": {"300 K": [0.011, 0.11, 1.0, 7.9], "600 K": [0.0064, 0.064, 0.63, 5.8], "900 K": [0.0047, 0.047, 0.47, 4.5]}, "conductivity_over_relaxation_time_by_axis_1e18_per_ohm_m_s": {"a": {"300 K": [0.012, 0.12, 1.2, 8.5], "600 K": [0.0066, 0.066, 0.65, 5.9], "900 K": [0.0047, 0.047, 0.47, 4.5]}, "c": {"300 K": [0.0079, 0.079, 0.76, 6.7], "600 K": [0.0058, 0.058, 0.58, 5.5], "900 K": [0.0047, 0.047, 0.47, 4.6]}}, "fermi_level_below_the_valence_band_top_eV": {"300 K": [-0.12, -0.06, 0.0, 0.08], "600 K": [-0.35, -0.23, -0.11, 0.02], "900 K": [-0.6, -0.42, -0.24, -0.06]}, "conductivity_mass_in_electron_masses": {"300 K": [2.6, 2.6, 2.7, 3.6], "600 K": [4.4, 4.4, 4.5, 4.9], "900 K": [5.9, 6.0, 6.0, 6.2]}, "seebeck_mass_in_electron_masses": {"300 K": [4.0, 4.1, 4.4, 6.5], "600 K": [6.5, 6.6, 6.6, 7.0], "900 K": [7.0, 7.0, 7.0, 7.1]}, "highest_power_factor_over_relaxation_time_1e10_W_per_m_K2_s": {"300 K": 19, "600 K": 35, "900 K": 40}, "doping_at_that_power_factor_per_cm3": {"300 K": 1e+21, "600 K": 1e+21, "900 K": 1e+21}, "seebeck_coefficient_at_that_power_factor_microvolt_per_K": {"300 K": 156, "600 K": 245, "900 K": 296}, "gap_of_these_bands_eV": 5.04}, "structure": {"cell": {"a": 5.136, "c": 13.84}, "sites": [["Li", "3a", 0, 0, 0], ["Li", "3a", 0, 0, 0.4965], ["Ta", "3a", 0, 0, 0.7152], ["Nb", "3a", 0, 0, 0.2159], ["O", "9b", 0.0456, 0.3437, 0.7814], ["O", "9b", 0.0466, 0.7029, 0.2817]], "relaxed_in": "r²SCAN", "starting_structure": "an ordered model of a disordered alloy, made by putting other elements into a structure from the Materials Project or the Crystallography Open Database and relaxing it with the learned potential PET-OMat"}, "ground_state": {"method": "r²SCAN", "program": "dft", "energy_above_hull_meV_per_atom": 2, "magnetic_order": "none"}, "notes_on_the_results": {"notes": ["The bands are r²SCAN's, corrected by a fit to HSE06's own levels at 52 k-points. Near the edges the fit misses a point that is left out of it by about 3 meV, on average.", "The bands have a gap of 5.04 eV, against a gap of 4.03 eV in r²SCAN with spin–orbit coupling.", "Within 0.3 eV of their top, the valence bands have maxima at a point near k = (0, 0, 0.46) (2 valleys, with one spin), at a point near k = (0, 0, 0.5) (2 valleys, with one spin, 0.03 eV lower), at a point near k = (0, 0, 0.25) (2 valleys, with one spin, 0.05 eV lower), at Γ (one valley, with one spin, 0.07 eV lower) and further off at other points. Here k is in the reciprocal axes of the conventional cell. Valleys with a barrier of under 15 meV between them count as one. Where the coupling parts the spins, a valley that is named for a point may lie beside it.", "The highest power factor is sought among the dopings of 10¹⁷ to 10²¹ per cm³ that give the coefficient the carriers' own sign, and leave the Fermi level within 0.5 eV of the gap. At 300, 600 and 900 K it is still rising at one of those limits."], "on_the_method": {"known_error": "In our only tests with gaps over 1 eV in r²SCAN, on three oxides and TiCoSb, whose gaps reach 2.2 eV, it fell short of all 14 measured coefficients, typically by a third."}}, "run_times": {"this_property": ["r²SCAN+SOC single point with band energies, 6 runs (10 atoms, 98 k-points): from 7 s (bands at 14 k-points) to 17 s (bands at 148 k-points) on 16 vCPUs (AMD EPYC), summing to 76 s.", "Gaussian-process model of a hybrid's correction to the bands, 3 runs: 4 to 5 s each on 4 vCPUs (AMD EPYC), summing to 13 s.", "HSE06+SOC single point with band energies, 2 runs (10 atoms, 4×4×4 k-mesh, light settings): 76 s (bands at 17 k-points) and 86 s (bands at 21 k-points) on 16 vCPUs (AMD EPYC).", "BoltzTraP2, band interpolation and Boltzmann transport (10 atoms, 22 bands, 472 irreducible k-points): 19 s on 4 vCPUs (AMD EPYC).", "BoltzTraP2, band interpolation and search for valleys (10 atoms, 22 bands, 472 irreducible k-points): 8 s on 4 vCPUs (AMD EPYC).", "Together these used 66 vCPU-minutes."]}}